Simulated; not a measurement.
{"formula": "K2TiI2Cl4", "space_group": "I4/mmm", "property": "band gap", "method": {"name": "HSE06, without phonons or spin–orbit coupling, but for the values that name the coupling", "program": "dft", "known_error": "We have no test on such crystals, and in our tests on other compounds of early transition metals HSE06 was usually wider than the measured gap, mostly an edge of absorption, by 0.4 to 1.0 eV."}, "notes": ["The change that spin–orbit coupling makes to the gap is from HSE06 made self-consistent with it.", "Coordinates of k are in the reciprocal axes of the conventional cell."], "structure": {"cell": {"a": 7.15, "c": 10.7}, "sites": [["K", "4d", 0, 0.5, 0.25], ["Ti", "2a", 0, 0, 0], ["I", "4e", 0, 0, 0.2609], ["Cl", "8h", 0.2299, 0.2299, 0]], "relaxed_in": "r²SCAN+rVV10", "starting_structure": "a calculated one from the Alexandria database"}, "values": {"band_gap_eV": 2.47, "gap_type": "direct", "valence_top_at": "Γ", "conduction_bottom_at": "Γ", "least_direct_gap_eV": 2.47, "band_gap_with_spin_orbit_eV": 2.28, "least_direct_gap_with_spin_orbit_eV": 2.28}, "ground_state": {"method": "r²SCAN+rVV10", "program": "dft", "energy_above_hull_meV_per_atom": 23, "band_gap_eV": 1.65, "band_gap_with_spin_orbit_eV": 1.46, "magnetic_order": "none"}, "notes_on_the_results": {"notes": ["The conduction bands are as low at the zone-boundary point k = (0.5, 0.5, 0), to within 0.01 eV."]}, "run_times": {"this_property": ["HSE06 single point with band energies (9 atoms, 75 k-points, bands at 4 k-points): 16 s on 16 vCPUs (AMD EPYC).", "HSE06 single point (9 atoms, 16 k-points): 9 s on 16 vCPUs (Intel Xeon).", "HSE06+SOC single point (9 atoms, 16 k-points): 78 s on 16 vCPUs (Intel Xeon).", "Together these used 27 vCPU-minutes."]}}